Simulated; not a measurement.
{"title": "Ligand's removal by a reducing agent's fragment, on bare Pt(111): first SiF₄ dissociates at its bond to F; and in this step the two parts join again and leave", "sort": "ligand's removal by a reducing agent's fragment", "process": "Steps of this sort occur in the reducing step of a metal's deposition. These molecules and this surface are one of many combinations that were calculated for comparison, and need not be a working process.", "equation": "F* + SiF₃* → SiF₄", "notation": "A star marks what is bound to the surface.", "surface": "bare Pt(111), carrying the product of SiF₄ → SiF₃* + F*. Its Si atom is bonded to one Pt of the face's own", "molecules": ["SiF₄, silicon tetrafluoride"], "series": [{"series": "on several surfaces: first SiF₄ dissociates at its bond to F; and in this step the two parts join again and leave", "what_changes": "the surface", "here": "bare Pt(111)"}, {"series": "on bare Pt(111): first a precursor of Si dissociates at its bond to F; and in this step the two parts join again and leave", "what_changes": "the rest of the precursor", "here": "SiF₄"}], "method": {"slab": "The slab was cut from the bulk crystal, with 4 atomic layers. The lowest 2 are held at the bulk's places. The cell has r²SCAN+rVV10's own lattice constants. For this record DFT relaxed all but the 32 held atoms of the slab's 69 (Pt₆₄SiF₄), in a periodic cell of 11.10 by 11.10 Å at 120° (1.07 nm²) that is 25 Å high.", "dft": "Plane-wave PAW DFT in our DFT code, with a cutoff of 570 eV (around which the plane waves fade out), a 3×3 mesh of k-points centred on Γ, Gaussian smearing of 0.2 eV and a dipole correction. Each gas is one molecule in a box, at the same cutoff. Structures were converged on r²SCAN+rVV10's own forces, to 0.03 eV/Å unless a doubt says otherwise, by our optimiser, in which a learned potential only chooses the next point. Each energy is then a single point with a search for lower electronic states, magnetic ones included. The values in rev-vdW-DF2 and RPBE are such single points on r²SCAN+rVV10's structures, and not those methods' own minima or saddles. RPBE has no dispersion term, so can put a state that dispersion binds, as it does a large adsorbed molecule, far too high.", "search": "Paths were searched with the potential PET-MAD (PET-MAD-S 1.6, learned from r²SCAN without spin), with D3(BJ) added. From 1 choice of reacting atoms it relaxed 193 poses with the bonds half made, tried to climb from 5 of them to saddles, and drove the bonds from 20 other starts, and found 23 paths, repeats included. A second learned potential made 117 further searches for saddles. The path that is given began as the second potential's proposal. 2 of the lowest paths were then tried in DFT. The record gives one that runs downhill from the gas if there is one, and otherwise the lowest, preferring those without side reactions. Each saddle has a negative curvature in DFT, and was followed down on both sides. A lower path, or another reaction altogether, may exist.", "zero_point_terms": "They are harmonic, from the vibrations of 7 atoms at and around the reacting bonds, with all the others held. Each is for r²SCAN+rVV10's own states, and needn't suit a method whose value is between others.", "warnings": "The optimiser's points go through the program's interface for dynamics, which can warn of a trajectory's energy whenever the search jumps to an unrelated structure. A real change of electronic state at a given structure shows against its single point, and is then listed as a doubt."}, "known_errors": ["This sort of step hasn't been checked against measurements. Where 17 of our saddles' energies from the gas were set against experiments, mostly for small molecules on silicon and metals, r²SCAN+rVV10 was off by 0.38 eV on average (70% of their mean size), and too low in 16. On the same structures the error was 0.30 eV (55%) in rev-vdW-DF2, 0.28 eV (51%) in RPBE.", "In 97 random steps of this kind, searched with one potential, a second search with twice the tries found a path more than 0.1 eV lower, or one with no barrier, in 16, where barriers averaged 0.9 eV. Three slower ones hadn't ended, and neither search can find a mechanism that wasn't among its routes.", "On our structures, mostly of non-metals, VASP's single points repeated 133 of r²SCAN+rVV10's barriers to 0.008 eV on average (1% of their mean size), and 159 reaction energies to 0.012 eV (1%). A finer k-mesh moved such values by under 0.01 eV on average (under 1%), and by 0.17 eV at most.", "Energies are electronic ones, extrapolated to no smearing, with no zero-point, thermal or entropy terms and no spin–orbit coupling. They hold for this slab and coverage, and the slab's size wasn't varied for this case."], "doubts": ["Some of these results are doubtful; see the notes after them."], "reacting_bonds": {"site_and_mechanism": "from neighbouring sites", "bonds_to_form": ["Si65–F66"], "bonds_free_to_break_or_stay": ["Si65–Pt60", "F66–Pt57"]}, "outcome": "One saddle was found on the path.", "values": [{"quantity": "barrier", "definition": "The energy of the saddle less that of the surface before the step.", "eV": {"r²SCAN+rVV10": 0.13, "rev-vdW-DF2": 0.11, "RPBE": 0.17}, "agreement": "The slab's 2 methods with dispersion span 0.02 eV, or 15% of r²SCAN+rVV10's value.", "zero_point_term_to_add_eV": {"r²SCAN+rVV10": -0.01}}, {"quantity": "reverse barrier", "definition": "The energy of the saddle less that of the path's end.", "eV": {"r²SCAN+rVV10": 0.1, "rev-vdW-DF2": 0.1, "RPBE": 0.11}, "agreement": "The slab's 2 methods with dispersion span 0.00 eV.", "zero_point_term_to_add_eV": {"r²SCAN+rVV10": -0.01}}, {"quantity": "reaction energy", "definition": "The energy of the products apart less that of the surface before the step. It's negative where the step releases energy. The surface after was relaxed from this path's end, and may not be in its lowest form.", "eV": {"r²SCAN+rVV10": -0.61, "rev-vdW-DF2": -0.86, "RPBE": -1.56}, "agreement": "The slab's 2 methods with dispersion agree on the sign, and span 0.25 eV, or 41% of r²SCAN+rVV10's value. RPBE, without dispersion, has the same sign as r²SCAN+rVV10.", "zero_point_term_to_add_eV": {"r²SCAN+rVV10": 0.02}}, {"quantity": "reaction energy before anything leaves", "definition": "The energy of the path's end less that of the surface before the step.", "eV": {"r²SCAN+rVV10": 0.03, "rev-vdW-DF2": 0.01, "RPBE": 0.06}, "agreement": "The slab's 2 methods with dispersion agree on the sign, and span 0.02 eV.", "zero_point_term_to_add_eV": {"r²SCAN+rVV10": 0.0}}, {"quantity": "desorption energy of what leaves", "definition": "The energy of the products apart less that of the path's end. It includes the surface's relaxation afterwards, and no barrier to it was searched for.", "eV": {"r²SCAN+rVV10": -0.64, "rev-vdW-DF2": -0.87, "RPBE": -1.62}, "agreement": "The slab's 2 methods with dispersion agree on the sign, and span 0.23 eV, or 36% of r²SCAN+rVV10's value. RPBE, without dispersion, has the same sign as r²SCAN+rVV10.", "zero_point_term_to_add_eV": {"r²SCAN+rVV10": 0.02}}], "rate_constants": {"about": "log₁₀ of rates in s⁻¹ over one saddle at one site, by harmonic transition-state theory. Each takes its method's energies, and r²SCAN+rVV10's quantum vibrations of the atoms that the zero-point terms cover, with those under 50 cm⁻¹ raised to that. The spread is that of the methods with dispersion. It isn't the whole error, since tunnelling, other paths, anharmonic motion and the other atoms' entropy are left out. None is given where a barrier is too low for the theory, or from a molecule that the method binds by under 3kT. They haven't been checked against measurements, and aren't rates of growth or etching.", "tables": [{"of": "From the surface before the step over the saddle.", "rates": [{"celsius": 100, "log10_per_second": {"r²SCAN+rVV10": 10.4, "rev-vdW-DF2": 10.6, "RPBE": 9.8}, "spread_in_decades": 0.2}, {"celsius": 200, "log10_per_second": {"r²SCAN+rVV10": 10.8, "rev-vdW-DF2": 10.9, "RPBE": 10.3}, "spread_in_decades": 0.1}, {"celsius": 300, "log10_per_second": {"r²SCAN+rVV10": 11.0, "rev-vdW-DF2": 11.1, "RPBE": 10.6}, "spread_in_decades": 0.1}, {"celsius": 400, "log10_per_second": {"r²SCAN+rVV10": 11.2, "rev-vdW-DF2": 11.3, "RPBE": 10.8}, "spread_in_decades": 0.1}]}]}, "notes": ["A separate search over sites and conformers found no product of this equation alone that lies more than 0.05 eV below this path's."], "states": {"about": "All of these are r²SCAN+rVV10's, unless a key names another method. An atom's number is its place in the cell, and a bonded neighbour is any atom within about 1.3 times the sum of the covalent radii, which at a saddle can be a mere contact. Energies count from the surface before the step, with any arriving gas far away. An imaginary wavenumber is from DFT's curvature along a direction that the optimiser's model gave, so its size is a lower limit. Where a molecule has no bound empty level, its LUMO is a state of its box. A d band's centre is taken from 10 eV below the Fermi level to 5 eV above. The dipole is the whole cell's, and is positive where its positive end is on top.", "in_order": [{"state": "the surface before the step", "is": "a minimum", "energy_eV": 0.0, "lengths_Å": {"Si65–F66": 3.02, "Si65–Pt60": 2.27, "F66–Pt57": 1.95}, "bonded_neighbours_Å": {"Pt57": "F66 1.95, 9 Pt at 2.79 to 2.82", "Pt60": "Si65 2.27, 9 Pt at 2.77 to 2.88", "Si65": "F68 1.58, F69 1.58, F67 1.59, Pt60 2.27", "F66": "Pt57 1.95"}, "bader_charges_e": {"Pt57": 0.32, "Pt60": -0.65, "Si65": 3.16, "F66": -0.57}, "work_function_eV": 6.58, "d_band_centres_from_the_fermi_level_eV": {"Pt57": -2.78, "Pt60": -3.02}, "dipole_e_Å": -0.45}, {"state": "the path's start", "is": "a minimum", "energy_eV": 0.0, "lengths_Å": {"Si65–F66": 3.02, "Si65–Pt60": 2.27, "F66–Pt57": 1.95}}, {"state": "the saddle", "is": "a saddle", "energy_eV": 0.13, "lengths_Å": {"Si65–F66": 2.17, "Si65–Pt60": 2.32, "F66–Pt57": 2.03}, "angles_deg": {"Pt60–Si65–F66": 85, "Pt57–F66–Si65": 113}, "imaginary_wavenumber_per_cm": 153, "bonded_neighbours_Å": {"Pt57": "F66 2.03, 9 Pt at 2.75 to 2.84", "Pt60": "Si65 2.32, 9 Pt at 2.78 to 2.87", "Si65": "F67 1.58, F68 1.58, F69 1.61, F66 2.17, Pt60 2.32", "F66": "Pt57 2.03, Si65 2.17"}, "bader_charges_e": {"Pt57": 0.27, "Pt60": -0.56, "Si65": 3.17, "F66": -0.65}, "work_function_eV": 6.67, "dipole_e_Å": -0.5}, {"state": "the path's end", "is": "a minimum", "energy_eV": 0.03, "lengths_Å": {"Si65–F66": 1.71, "Si65–Pt60": 2.47, "F66–Pt57": 2.33}, "bonded_neighbours_Å": {"Pt57": "F66 2.33, 9 Pt at 2.73 to 2.83", "Pt60": "Si65 2.47, 9 Pt at 2.78 to 2.88", "Si65": "F67 1.59, F68 1.59, F69 1.65, F66 1.71, Pt60 2.47", "F66": "Si65 1.71, Pt57 2.33"}, "bader_charges_e": {"Pt57": 0.12, "Pt60": -0.37, "Si65": 3.23, "F66": -0.81}, "work_function_eV": 6.75, "dipole_e_Å": -0.55}, {"state": "the surface after the step", "is": "a minimum", "bonded_neighbours_Å": {"Pt57": "9 Pt at 2.78 to 2.79", "Pt60": "9 Pt at 2.78 to 2.79"}, "bader_charges_e": {"Pt57": -0.05, "Pt60": -0.05}, "work_function_eV": 5.82, "dipole_e_Å": 0.0}, {"state": "the leaving gas", "is": "a molecule of SiF₄", "lengths_Å": {"Si65–F66": 1.56}, "bonded_neighbours_Å": {"Si65": "F69 1.56, F66 1.56, F67 1.56, F68 1.56", "F66": "Si65 1.56"}, "bader_charges_e": {"Si65": 3.4, "F66": -0.85}, "homo_lumo_gap_eV": {"r²SCAN+rVV10": 10.54}}]}, "structures": {"about": "Positions in Å of the reacting groups and the atoms that hold them, with the vacuum along +z. The slab is periodic in its plane, so two bonded atoms may be printed a cell apart. The minima and saddles are r²SCAN+rVV10's.", "the path's start": "Pt57 5.55 6.42 12.85; Pt60 6.96 3.99 12.93; Si65 7.02 3.87 15.20; F66 5.54 6.47 14.80; F67 7.83 5.05 15.86; F68 5.59 3.79 15.86; F69 7.77 2.55 15.67", "the saddle": "Pt57 5.52 6.44 12.83; Pt60 6.93 4.03 12.91; Si65 6.81 4.22 15.22; F66 5.78 6.09 14.81; F67 7.77 5.25 15.95; F68 5.43 3.95 15.94; F69 7.58 2.84 15.57", "the path's end": "Pt57 5.49 6.45 12.78; Pt60 6.90 4.06 12.90; Si65 6.67 4.35 15.34; F66 5.91 5.85 14.99; F67 7.79 5.09 16.19; F68 5.38 3.85 16.12; F69 7.42 2.89 15.34"}, "notes_on_the_results": {"doubts": ["At the path's end the leaving molecule's central atom is still bonded to the metal. Its release may have a saddle of its own, which wasn't sought, so the largest rise may be too low.", "The products apart lie below the path's end, so the surface or the molecule has rearranged, and the desorption energy is no plain binding energy.", "The program warned of the electronic state or energy of the surface before the step (unconfirmed nonmagnetic state).", "The program warned of the electronic state or energy of the path's start (unconfirmed nonmagnetic state).", "The program warned of the electronic state or energy of the saddle (unconfirmed nonmagnetic state).", "The program warned of the electronic state or energy of the path's end (unconfirmed nonmagnetic state).", "The program warned of the electronic state or energy of the surface after the step (unconfirmed nonmagnetic state)."]}, "run_times": ["search for the lowest product with the learned potential PET-MAD and D3(BJ), 2 runs (69 atoms): 62 to 422 s each on 16 vCPUs (AMD EPYC, Intel Xeon).", "first guesses at the step's saddles with the learned potential PET-MAD and D3(BJ), 2 runs (69 atoms): 240 to 435 s each on 16 vCPUs (AMD EPYC).", "relaxations with a learned potential, and not DFT, 2 runs (64 to 69 atoms): 1 to 54 s each on one shared H100.", "checks of the proposed structures with the learned potential PET-MAD and D3(BJ), 3 runs (69 atoms): 13 to 77 s each on 8 vCPUs (AMD EPYC).", "r²SCAN+rVV10 relaxation in our DFT code, with the learned potential PET-MAD choosing the steps, 9 runs (64 to 69 atoms): 132 to 685 s each on 16 vCPUs (AMD EPYC, Intel Xeon).", "r²SCAN+rVV10 single point in our DFT code, with a search for lower electronic states, 12 runs (64 to 69 atoms): 1,340 to 2,883 s each on 16 vCPUs (AMD EPYC, Intel Xeon).", "r²SCAN+rVV10 relaxation of a molecule in our DFT code, with the learned potential PET-MAD choosing the steps, 2 runs (5 atoms): 21 to 48 s each on 8 vCPUs (AMD EPYC, Intel Xeon).", "r²SCAN+rVV10 single point of a molecule in our DFT code, with a search for lower electronic states, 2 runs (5 atoms): 30 to 42 s each on 8 vCPUs (Intel Xeon).", "search for the step's paths with the learned potential PET-MAD and D3(BJ) (69 atoms): 530 s on 16 vCPUs (Intel Xeon).", "searches for saddles and their ends with a learned potential, and not DFT, 3 runs (69 atoms): 1 to 39 s each on one shared H100.", "turning groups about their bonds, with no energies: 1 s on 4 vCPUs (AMD EPYC).", "r²SCAN+rVV10 search for saddles and their ends in our DFT code, with the learned potential PET-MAD choosing the steps (69 atoms): 1,031 s on 16 vCPUs (AMD EPYC).", "rev-vdW-DF2 single point of a molecule in our DFT code, with a search for lower electronic states (5 atoms): 20 s on 8 vCPUs (AMD EPYC).", "RPBE single point of a molecule in our DFT code, with a search for lower electronic states (5 atoms): 12 s on 8 vCPUs (AMD EPYC).", "rev-vdW-DF2 single point in our DFT code, with a search for lower electronic states (69 atoms): 772 s on 16 vCPUs (AMD EPYC 9755).", "RPBE single point in our DFT code, with a search for lower electronic states (69 atoms): 382 s on 16 vCPUs (AMD EPYC).", "rev-vdW-DF2 single points on 3 structures in our DFT code, with a search for lower electronic states (69 atoms): 2,096 s on 16 vCPUs (AMD EPYC 9755).", "RPBE single points on 3 structures in our DFT code, with a search for lower electronic states (69 atoms): 2,102 s on 16 vCPUs (Intel Xeon 6975P-C).", "r²SCAN+rVV10 force constants by finite differences in our DFT code, 4 runs (64 to 69 atoms): 652 to 2,650 s each on 16 vCPUs (AMD EPYC 9755, Intel Xeon, Intel Xeon 6975P-C).", "r²SCAN+rVV10 force constants by finite differences in our DFT code (5 atoms): 92 s on 8 vCPUs (AMD EPYC)."]}